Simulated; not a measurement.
{"series": "Capture at the (-2/-3) level of defects on a site of Si in orthorhombic Si₂N₂O", "what_changes": "the atom that is put in", "about": "These values are gathered from the members' own records, and the series may have further members that aren't given here. A pair of members is compared in the methods that have both. The methods disagree on it if two put it in opposite orders, each by more than any stated margin, and it's otherwise too close to tell if one is within that margin. Signs are counted likewise. A percentage is null where the mean size is within the margin. Agreement between methods doesn't show that they're right.", "quantities": [{"quantity": "the level above the valence band, in eV", "methods_and_checks": ["DFT, in supercells of 120 to 224 sites, with the screened hybrid HSE06, r²SCAN with 1/ε∞ of exact exchange (DD-r²SCAN), the middle-range hybrid HISS and plain r²SCAN. Each has its own band edges and its own curves, along the line between the two charges' minima. A small v is a vacancy. HSE06's levels passed their lab check, missing 55 measured ones, mostly in Si, Ge and GaN, by 0.13 eV on average (10% of the gap), while HISS's and r²SCAN's failed it. HSE06's differences within a host missed by 0.14 eV, nearly their own mean size, its only three in oxides were about 0.4 eV too shallow, and no gate oxide or silicon nitride was checked."], "members": [{"member": "P_Si", "note": "-2 is never the stable charge. Its own record has further notes. In P_Si(-2), P has left its site. In P_Si(-3), P has left its site.", "HSE06": 5.59, "DD-r²SCAN": 6.66, "HISS": 6.29, "r²SCAN": 4.97}, {"member": "Cu_Si", "HSE06": 5.6, "DD-r²SCAN": 6.89, "HISS": 6.21, "r²SCAN": 4.82}, {"member": "Bi_Si", "note": "-2 is never the stable charge. Its own record has further notes. In Bi_Si(-2), Bi has left its site. Its -3 is a form that was reached from a neighbouring charge, 0.55 eV (8% of the gap) under the search's, and other members may have such a form uncounted. The search for starts, in HSE06 or r²SCAN, met a state well under its own lowest Bi_Si(-3), at this charge or another, in which the host had rearranged further or another defect had formed. That state wasn't taken as a start.", "HSE06": 5.23, "DD-r²SCAN": 6.39, "HISS": 5.96, "r²SCAN": 4.66}], "agreement": {"margin": 0.03, "all methods": {"on_each_member's_sign": {"agree": 3, "disagree": 0}, "on_each_pair's_order": {"agree": 2, "disagree": 1}}, "DD-r²SCAN against HSE06": {"on_each_member's_sign": {"agree": 3, "disagree": 0}, "on_each_pair's_order": {"agree": 2, "disagree": 0, "too_close_to_tell": 1}, "mean_difference": 1.17, "mean_absolute_difference_as_percent_of_the_mean_size": 21.4, "mean_absolute_difference_in_changes_between_members_as_percent_of_their_mean_size": 59.5}, "HISS against HSE06": {"on_each_member's_sign": {"agree": 3, "disagree": 0}, "on_each_pair's_order": {"agree": 2, "disagree": 0, "too_close_to_tell": 1}, "mean_difference": 0.68, "mean_absolute_difference_as_percent_of_the_mean_size": 12.4, "mean_absolute_difference_in_changes_between_members_as_percent_of_their_mean_size": 32.4}, "r²SCAN against HSE06": {"on_each_member's_sign": {"agree": 3, "disagree": 0}, "on_each_pair's_order": {"agree": 2, "disagree": 0, "too_close_to_tell": 1}, "mean_difference": -0.657, "mean_absolute_difference_as_percent_of_the_mean_size": 12.0, "mean_absolute_difference_in_changes_between_members_as_percent_of_their_mean_size": 56.8}}}, {"quantity": "the mean of the two charges' relaxation energies, in eV", "methods_and_checks": ["DFT, in supercells of 120 to 224 sites, with the screened hybrid HSE06, r²SCAN with 1/ε∞ of exact exchange (DD-r²SCAN), the middle-range hybrid HISS and plain r²SCAN. Each has its own band edges and its own curves, along the line between the two charges' minima. A small v is a vacancy. These missed their lab check: 20 in HSE06, mostly in GaN, were too large by 0.17 eV on average (53% of their mean), as an offset and not a factor, though changes within a host were good to 28%."], "members": [{"member": "P_Si", "note": "-2 is never the stable charge. Its own record has further notes. In P_Si(-2), P has left its site. In P_Si(-3), P has left its site.", "HSE06": 1.13, "DD-r²SCAN": 1.04, "HISS": 1.05, "r²SCAN": 1.11}, {"member": "Cu_Si", "HSE06": 0.81, "DD-r²SCAN": 0.8, "HISS": 0.82, "r²SCAN": 0.81}, {"member": "Bi_Si", "note": "-2 is never the stable charge. Its own record has further notes. In Bi_Si(-2), Bi has left its site. Its -3 is a form that was reached from a neighbouring charge, 0.55 eV (8% of the gap) under the search's, and other members may have such a form uncounted.", "HSE06": 1.51, "DD-r²SCAN": 1.55, "HISS": 1.57, "r²SCAN": 1.45}], "agreement": {"margin": 0.03, "all methods": {"on_each_member's_sign": {"agree": 3, "disagree": 0}, "on_each_pair's_order": {"agree": 3, "disagree": 0}}, "DD-r²SCAN against HSE06": {"on_each_member's_sign": {"agree": 3, "disagree": 0}, "on_each_pair's_order": {"agree": 3, "disagree": 0}, "mean_difference": -0.02, "mean_absolute_difference_as_percent_of_the_mean_size": 4.1, "mean_absolute_difference_in_changes_between_members_as_percent_of_their_mean_size": 18.6}, "HISS against HSE06": {"on_each_member's_sign": {"agree": 3, "disagree": 0}, "on_each_pair's_order": {"agree": 3, "disagree": 0}, "mean_difference": -0.00333, "mean_absolute_difference_as_percent_of_the_mean_size": 4.3, "mean_absolute_difference_in_changes_between_members_as_percent_of_their_mean_size": 20.0}, "r²SCAN against HSE06": {"on_each_member's_sign": {"agree": 3, "disagree": 0}, "on_each_pair's_order": {"agree": 3, "disagree": 0}, "mean_difference": -0.0267, "mean_absolute_difference_as_percent_of_the_mean_size": 2.3, "mean_absolute_difference_in_changes_between_members_as_percent_of_their_mean_size": 8.6}}}, {"quantity": "the classical barrier to capturing an electron, in eV, where the level is in the gap and the curves give one under 2.5", "methods_and_checks": ["DFT, in supercells of 120 to 224 sites, with the screened hybrid HSE06, r²SCAN with 1/ε∞ of exact exchange (DD-r²SCAN), the middle-range hybrid HISS and plain r²SCAN. Each has its own band edges and its own curves, along the line between the two charges' minima. A small v is a vacancy. These missed their lab check: half of 16 in HSE06 were 0.12 to 2.3 eV where the measured activation energy is under 0.09, so a high one doesn't show that the real capture is slow."], "members": [{"member": "P_Si", "note": "-2 is never the stable charge. Its own record has further notes. In P_Si(-2), P has left its site. In P_Si(-3), P has left its site.", "HSE06": 0.0, "DD-r²SCAN": 0.02, "HISS": 0.0, "r²SCAN": 0.05}, {"member": "Cu_Si", "HSE06": 0.03, "DD-r²SCAN": 0.07, "HISS": 0.08, "r²SCAN": 0.01}, {"member": "Bi_Si", "note": "-2 is never the stable charge. Its own record has further notes. In Bi_Si(-2), Bi has left its site. Its -3 is a form that was reached from a neighbouring charge, 0.55 eV (8% of the gap) under the search's, and other members may have such a form uncounted.", "DD-r²SCAN": 0.02}]}]}